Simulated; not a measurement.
{"formula": "BaSrAuGa", "space_group": "Amm2", "property": "plasma frequency and Fermi velocity", "method": {"name": "r²SCAN", "program": "The DFT code and BoltzTraP2 26.3.1", "known_error": "In our tests on 28 metals, its plasma frequencies missed the measured ones by 13% in the median and were mostly too high, most of all in the magnets Fe and FeSn, at 1.7 and 2.6 times the measured."}, "notes": ["BoltzTraP2 interpolated the bands from 656 irreducible k-points. The sums over the Fermi surface are at 300 K, without spin–orbit coupling. The plasma frequency is Drude's, unscreened. All electrons are taken to have one mean free path λ, which isn't calculated. Correlations that make electrons heavier are left out."], "structure": {"cell": {"a": 4.671, "b": 4.936, "c": 11.295}, "sites": [["Ba", "2a", 0, 0, 0], ["Sr", "2b", 0.5, 0, 0.2905], ["Au", "2b", 0.5, 0, 0.5987], ["Ga", "2a", 0, 0, 0.7016]], "relaxed_in": "r²SCAN", "starting_structure": "a calculated one from the Alexandria database"}, "values": {"plasma_frequency_eV": 3.07, "rms_fermi_velocity_1e5_m_per_s": 3.86, "resistivity_times_mean_free_path_1e-16_ohm_m2": 23.0, "lowest_plasma_frequency_eV": 1.8, "highest_plasma_frequency_eV": 4.12, "resistivity_times_mean_free_path_along_best_axis_1e-16_ohm_m2": 15.1, "resistivity_times_mean_free_path_along_worst_axis_1e-16_ohm_m2": 48.0}, "ground_state": {"method": "r²SCAN", "program": "dft", "energy_above_hull_meV_per_atom": 74, "magnetic_order": "none"}, "notes_on_the_results": {"notes": ["The plasma frequency is 4.12 eV along a, 2.84 along b and 1.80 along c, with a root mean square of 3.07. On their own k-mesh, these sums have 0.79 states per eV and atom at the Fermi level.", "The resistivity times λ is 15.1 × 10⁻¹⁶ Ω m² along a, 23.1 along b and 48.0 along c, with a harmonic mean of 23.0."]}, "run_times": {"this_property": ["r²SCAN single point with band energies, 4 runs (4 atoms, 320 k-points): from 14 s (bands at 106 k-points) to 37 s (bands at 320 k-points) on 4 vCPUs (AMD EPYC), summing to 1.8 min.", "r²SCAN single point with band energies (4 atoms, 320 k-points, bands at 656 k-points): 14 s on 16 vCPUs (AMD EPYC).", "BoltzTraP2, band interpolation and Boltzmann transport, 3 runs (4 atoms, 4 bands): from 3 s (106 irreducible k-points) to 5 s (656 irreducible k-points) on 4 vCPUs (AMD EPYC), summing to 11 s.", "Together these used 12 vCPU-minutes."]}}